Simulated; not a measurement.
{"formula": "YAu2In2", "space_group": "Pmmn", "property": "Bader charges", "method": {"name": "r²SCAN, with Bader's analysis of the density", "program": "our DFT code", "known_error": "In our tests on over 100 crystals, our DFT code's and VASP's mean charges of an element differed by 0.01 e in the median, and by about 0.3 e at most, in perchlorates, where our DFT code's match a calculation with all the electrons."}, "notes": ["Sites are numbered by element in the order of the structure's list, and are given only where an element's atoms differ by 0.05 e or more.", "A Bader charge is not an oxidation state: in a salt it's usually smaller, and in an alloy it also counts how the atoms share the space.", "Our own script averages the atoms' charges, and gives any maximum of the density on a bond between two like atoms of a non-metal or metalloid to those atoms.", "Electrons between the atoms, as in an electride, count as an atom's unless the density has a maximum there.", "The values leave out spin–orbit coupling."], "structure": {"origin_choice": 2, "cell": {"a": 4.871, "b": 4.878, "c": 9.807}, "sites": [["Y", "2a", 0.25, 0.25, 0.1781], ["Au", "2b", 0.25, 0.75, 0.0166], ["Au", "2b", 0.25, 0.75, 0.653], ["In", "2a", 0.25, 0.25, 0.5117], ["In", "2a", 0.25, 0.25, 0.8301]], "relaxed_in": "r²SCAN", "starting_structure": "a calculated one from the Alexandria database"}, "values": {"mean_charges_e": {"Y": 1.77, "Au": -1.24, "In": 0.36}, "charges_of_unlike_sites_e": {"In1": 0.43, "In2": 0.28}, "mean_basin_volumes_Å3": {"Y": 15.8, "Au": 27.3, "In": 23.0}}, "ground_state": {"method": "r²SCAN", "program": "our DFT code", "energy_above_hull_meV_per_atom": 34, "magnetic_order": "none"}, "run_times": {"this_property": ["Our DFT code, r²SCAN single point with Bader charges (10 atoms, 392 k-points): 28 s on 4 vCPUs (AMD EPYC)."]}}